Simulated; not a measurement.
{"formula": "LiAlSi2O6·H2O", "space_group": "P1", "property": "piezoelectric response", "method": {"name": "r²SCAN, from the Berry phases and stresses of strained cells, the Born charges and the vibrations at Γ, at 0 K", "program": "dft", "known_error": "In our tests of r²SCAN on three crystals like wurtzite, d₃₃ was 2 to 20% from the measured one, and a soft crystal's coefficients, or those whose electrons' and atoms' parts largely cancel, can be much further off."}, "notes": ["The H nuclei's zero-point motion is left out, and can change the response greatly where a hydrogen bond is short or a group of atoms turns easily.", "The coefficients are the independent ones of one domain, in Voigt's notation, with x along a and y in the plane of a and b. e is for a held strain, and d for a free crystal. Both change sign in the inverted crystal.", "The remaining notes are on the crystal's structure and ground state.", "The gap in r²SCAN is typically 20 to 30% too narrow, by our tests."], "caution": "The crystal's structure or ground state is in some doubt; see the notes after the results.", "values": {"largest_longitudinal_e_C_per_m2": 0.31, "largest_longitudinal_d_pC_per_N": 3.3, "largest_shear_d_pC_per_N": 5.7, "size_of_hydrostatic_d_pC_per_N": 1.4, "largest_longitudinal_g_mV_m_per_N": 73.4, "largest_thickness_coupling_k2_percent": 1.9, "largest_shear_thickness_coupling_k2_percent": 2.5, "largest_clamped_film_e31f_C_per_m2": 0.24, "largest_harvesting_figure_GPa": 1.2, "e_C_per_m2": {"e11": 0.29, "e12": -0.05, "e13": -0.09, "e14": 0.08, "e15": -0.03, "e16": -0.03, "e21": -0.03, "e22": 0.01, "e23": -0.01, "e24": 0.06, "e25": 0.06, "e26": -0.03, "e31": -0.04, "e32": 0.13, "e33": -0.02, "e34": -0.02, "e35": -0.04, "e36": 0.1}, "d_pC_per_N": {"d11": 3.1, "d12": -0.1, "d13": -1.6, "d14": 2.5, "d15": -0.8, "d16": -1.1, "d21": -0.2, "d22": 0.3, "d23": -0.1, "d24": 1.5, "d25": 1.2, "d26": -1.1, "d31": -0.4, "d32": 1.3, "d33": -0.7, "d34": -0.2, "d35": -0.7, "d36": 3.9}}, "structure": {"cell": {"a": 4.932, "b": 7.627, "c": 8.593, "alpha": 114.5, "beta": 90.02, "gamma": 90.13}, "sites": [["Li", "1a", 0, 0, 0], ["Li", "1a", 0.4977, 0.7185, 0.386], ["Al", "1a", 0.0086, 0.9348, 0.3195], ["Al", "1a", 0.496, 0.9648, 0.7994], ["H", "1a", 0.2962, 0.3791, 0.217], ["H", "1a", 0.4366, 0.3867, 0.379], ["H", "1a", 0.7936, 0.3356, 0.1704], ["H", "1a", 0.9391, 0.33, 0.0103], ["Si", "1a", 0.4286, 0.3851, 0.8073], ["Si", "1a", 0.5089, 0.8082, 0.0793], ["Si", "1a", 0.9305, 0.3687, 0.5957], ["Si", "1a", 0.9962, 0.7742, 0.5921], ["O", "1a", 0.0319, 0.1793, 0.4408], ["O", "1a", 0.1127, 0.4141, 0.7668], ["O", "1a", 0.3173, 0.8252, 0.6113], ["O", "1a", 0.3307, 0.8384, 0.2468], ["O", "1a", 0.3727, 0.9137, 0.9687], ["O", "1a", 0.457, 0.43, 0.2885], ["O", "1a", 0.4536, 0.2076, 0.858], ["O", "1a", 0.5337, 0.5772, 0.9658], ["O", "1a", 0.612, 0.3544, 0.64], ["O", "1a", 0.8112, 0.8936, 0.1378], ["O", "1a", 0.8403, 0.9011, 0.7698], ["O", "1a", 0.869, 0.8131, 0.4351], ["O", "1a", 0.9568, 0.2873, 0.1012], ["O", "1a", 0.9549, 0.5461, 0.54]], "relaxed_in": "r²SCAN", "starting_structure": "a measured one from the Crystallography Open Database"}, "ground_state": {"method": "r²SCAN", "program": "dft", "energy_above_hull_meV_per_atom": 2, "magnetic_order": "none"}, "notes_on_the_results": {"notes": ["Elastic constants, with the atoms free and no field: C₁₁ = 115, C₁₂ = 21.3, C₁₃ = 28.7, C₂₂ = 130, C₂₃ = 44.0, C₃₃ = 99.7, C₄₄ = 36.9, C₅₅ = 46.4 and C₆₆ = 25.7 GPa, among others.", "The longitudinal e is largest in size along (x, y, z) = (−0.98, 0.13, 0.13), at −0.31 C/m². Of that, +0.01 comes from the electrons with the atoms held, and −0.32 from the atoms' shifts.", "A plate's most nearly longitudinal thickness vibration has a coupling k² of up to 1.9%, with the plate's normal along (x, y, z) = (−0.97, 0.20, 0.15). Along it, the static permittivity with the cell held is 5.0, and the stiffness against stretching is 112 GPa. A shear thickness vibration's k² is up to 2.5%, with the normal along (x, y, z) = (−0.80, −0.31, 0.51). Its motion is along (x, y, z) = (−0.58, 0.60, −0.55), with an e of 0.22 C/m² in size and a stiffness at zero field of 43.9 GPa. The static permittivity along that normal is 5.0.", "In a film that its substrate holds in the plane, the transverse coefficient e₃₁,f, which is the charge on its faces for a stretch in the plane, is up to 0.24 C/m² in size, with the film's normal along (x, y, z) = (−0.99, 0.10, 0.13). With that normal, e₃₁,f is +0.24 C/m² for a stretch along (x, y, z) = (0.04, −0.65, 0.76), against +0.06 for one across that. Of the +0.24, −0.06 comes from the electrons with the atoms held, and +0.30 from the atoms' shifts. The harvesting figure e₃₁,f²/ε is up to 1.2 GPa, with the normal along (x, y, z) = (−0.98, 0.11, 0.14), where the film's relative permittivity is 5.1.", "In size, the largest longitudinal d is 3.3 pC/N, along (x, y, z) = (−0.97, 0.19, 0.17). The largest voltage coefficient g of a plate with electrodes on its faces, which is d over the free crystal's permittivity, both along its normal, is 73.4 mV m/N, along (x, y, z) = (−0.96, 0.21, 0.19). The largest shear coefficient of any cut is 5.7 pC/N in size, with the field along (x, y, z) = (−0.82, −0.24, 0.52), and the shear in a plane that contains the field. The hydrostatic coefficient, which is the polarisation that an equal pressure on all sides gives, is 1.4 pC/N in size.", "The remaining notes are on the crystal's structure and ground state.", "Learned potentials relaxed some other structures of this formula and put them higher, and DFT didn't calculate them, so one may still be lower."]}, "run_times": {"this_property": ["r²SCAN DFPT Γ-point phonons, permittivity and Born charges with their ground state (26 atoms, 36 k-points, further k-points of its own for the field's response): 85 s on 16 vCPUs (AMD EPYC).", "r²SCAN single point with Berry-phase polarisation, 13 runs (26 atoms, 60 k-points): 10 to 13 s each on 16 vCPUs (AMD EPYC), summing to 2.5 min.", "Together these used 63 vCPU-minutes."]}}